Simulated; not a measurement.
{"formula": "TeO2", "space_group": "P4_12_12", "property": "a dopant's or impurity's charge states, levels and formation energy", "of": {"defect": "interstitial As"}, "series": ["Guests between the atoms in TeO2 (P4_12_12)", "As between the atoms in different crystals"], "results": {"r²SCAN": {"method": {"name": "r²SCAN supercell at one k-point, searched from several starting structures in PBEsol, corrected for its size, and set against HSE06's band edges", "program": "VASP 6.6.1 for the supercells and the alignment of the band edges, and our DFT code for the host's permittivities, gap in HSE06 and competing phases, with our own scripts for the search, the relaxations and the size correction", "known_error": "As it's run here, against 10 measured levels of interstitials (all in Si or Ge), this method was 0.08 eV off on average, or 7% of the gap (18% at worst), where guessing mid-gap is 27% off. Any that it didn't find in the gap (2) count as at its edge. That passed our mark. The tests of the method as it's run here weren't blind: the calculation, and our rules for which values count, were refined after results on those cases had been seen, though nothing was fitted to them. Formation energies were checked only for 8 interstitial 3d metals in Si, and were 0.43 eV (16%) from measured ones on average, and mostly too low.", "formation_energies": "They are VASP's, and aren't shifted to our DFT code's, since no repeat in that code gave one. Only one of the host's elements is set by our DFT code's formation energy of the host. VASP's PAW files here are lighter, and on 247 binary compounds such files' formation energies differed from our DFT code's by 2% on average, but by up to 0.6 eV an ion in oxides."}, "values": {"stable_charges": null, "transition_levels": null, "formation_energy_with_fermi_level_at_valence_band_top_eV": null, "formation_energy_with_fermi_level_in_mid_gap_eV": null}}, "HSE06": {"method": {"name": "HSE06 supercell at one k-point, with the atoms relaxed from where r²SCAN left them after a search in PBEsol, and also from where the other hybrid did, and corrected for its size", "program": "Our DFT code, after the semilocal runs in VASP 6.6.1, with our own scripts for the search, the relaxations and the size correction", "known_error": "As it's run here, against 9 measured levels of interstitials (all in Si or Ge), this method was 0.13 eV off on average, or 12% of the gap (28% at worst), where guessing mid-gap is 26% off. Any that it didn't find in the gap (2) count as at its edge. That missed our pass mark, since it lacked over a fifth of the levels. It gave no value for 1 more. The tests of the method as it's run here weren't blind: the calculation, and our rules for which values count, were refined after results on those cases had been seen, though nothing was fitted to them."}, "values": {"stable_charges": null, "transition_levels": null}}, "DD-RSH-CAM": {"method": {"name": "DD-RSH-CAM supercell at one k-point, with the atoms relaxed from where r²SCAN left them after a search in PBEsol, and corrected for its size", "program": "Our DFT code, after the semilocal runs in VASP 6.6.1, with our own scripts for the search, the relaxations and the size correction", "known_error": "As it's run here, against 9 measured levels of interstitials (all in Si or Ge), this method was 0.23 eV off on average, or 20% of the gap (54% at worst), and mostly too high, where guessing mid-gap is 26% off. Any that it didn't find in the gap (2) count as at its edge. That missed our pass mark, since it lacked over a fifth of the levels. It gave no value for 1 more. The tests of the method as it's run here weren't blind: the calculation, and our rules for which values count, were refined after results on those cases had been seen, though nothing was fitted to them."}, "values": {"stable_charges": null, "transition_levels": null}}}, "explaining_quantities": {"about": "These are for the first supercell, and the charges that came out stable, except those whose energy is only an estimate. Each functional relaxes from the last one's structure, and stops once it's predicted to gain under 8 meV more (16 in r²SCAN, after its first step), so distances may be a few hundredths of an Å off its own minimum, or still the last one's. One k-point can split bonds that should be equal, by as much as 6% for a soft centre in a narrow gap, and so a splitting of that size doesn't show a real distortion. A guest's move off its site may be false too. Orbitals are Kohn–Sham ones at the supercell's one k-point, which misses the band edges, and count from that functional's own valence-band top with no correction for the cell's charge, so they aren't transition levels. The nearest atoms needn't all be bonded.", "host_band_edges_on_r²SCAN's_structure_with_the_mean_potentials_aligned": {"r²SCAN": {"valence_band_top_eV": 0.0, "conduction_band_bottom_eV": 3.41}, "HSE06": {"valence_band_top_eV": -0.56, "conduction_band_bottom_eV": 3.61}}, "r²SCAN": {"moments_and_shares": "within VASP's atomic spheres", "by_charge": {"+5": {"is_settled": false, "nearest_atoms_Å": {"O": [1.7, 1.7, 1.71, 1.75]}, "largest_move_of_a_host_atom_Å": 0.8, "the_cell's_moment_μB": 0, "highest_filled_orbital": {"eV": 0.04, "percent_on_the_guest": 0}, "lowest_empty_orbital": {"eV": 3.14, "percent_on_the_guest": 5}}, "+3": {"is_settled": false, "nearest_atoms_Å": {"O": [1.79, 1.79, 1.86, 2.48]}, "largest_move_of_a_host_atom_Å": 0.76, "the_cell's_moment_μB": 0, "highest_filled_orbital": {"eV": 0.12, "percent_on_the_guest": 10}, "lowest_empty_orbital": {"eV": 3.31, "percent_on_the_guest": 3}}, "+1": {"is_settled": false, "nearest_atoms_Å": {"O": [1.75, 1.83, 2.47], "Te": [2.68]}, "largest_move_of_a_host_atom_Å": 1.38, "the_cell's_moment_μB": 0, "highest_filled_orbital": {"eV": 0.96, "percent_on_the_guest": 14}, "lowest_empty_orbital": {"eV": 3.4, "percent_on_the_guest": 12}}, "-1": {"is_settled": false, "nearest_atoms_Å": {"O": [1.76, 1.81, 2.63], "Te": [2.6]}, "largest_move_of_a_host_atom_Å": 1.32, "the_cell's_moment_μB": 0, "highest_filled_orbital": {"eV": 1.35, "percent_on_the_guest": 4}, "lowest_empty_orbital": {"eV": 3.31, "percent_on_the_guest": 2}}}}, "HSE06": {"moments_and_shares": "Hirshfeld's and Voronoi's, in our DFT code", "by_charge": {"+5": {"is_settled": false, "nearest_atoms_Å": {"O": [1.68, 1.68, 1.7, 1.73]}, "largest_move_of_a_host_atom_Å": 0.79, "the_cell's_moment_μB": 0, "highest_filled_orbital": {"eV": 0.03, "percent_on_the_guest": 0}, "lowest_empty_orbital": {"percent_on_the_guest": 2}}, "+3": {"is_settled": false, "nearest_atoms_Å": {"O": [1.77, 1.78, 1.84, 2.49]}, "largest_move_of_a_host_atom_Å": 0.77, "the_cell's_moment_μB": 0, "highest_filled_orbital": {"eV": 0.12, "percent_on_the_guest": 12}, "lowest_empty_orbital": {"eV": 4.13, "percent_on_the_guest": 3}}, "+1": {"is_settled": false, "nearest_atoms_Å": {"O": [1.74, 1.82, 2.5], "Te": [2.65]}, "largest_move_of_a_host_atom_Å": 1.36, "the_cell's_moment_μB": 0, "highest_filled_orbital": {"eV": 1.05, "percent_on_the_guest": 18}, "lowest_empty_orbital": {"eV": 4.19, "percent_on_the_guest": 12}}, "-1": {"is_settled": false, "nearest_atoms_Å": {"O": [1.73, 1.79, 2.64], "Te": [2.59]}, "largest_move_of_a_host_atom_Å": 1.32, "the_cell's_moment_μB": 0, "highest_filled_orbital": {"eV": 1.45, "percent_on_the_guest": 5}, "lowest_empty_orbital": {"eV": 4.13, "percent_on_the_guest": 2}}, "-2": {"is_settled": false, "nearest_atoms_Å": {"O": [1.74, 1.79, 2.63], "Te": [2.6]}, "largest_move_of_a_host_atom_Å": 1.35, "the_cell's_moment_μB": 1, "moment_on_the_guest_μB": 0.02, "highest_filled_orbital": {"eV": 3.6, "percent_on_the_guest": 2}, "lowest_empty_orbital": {"eV": 4.04, "percent_on_the_guest": 2}}}}}, "structure": {"host": {"relaxed_in": "r²SCAN", "relaxed_by": "our DFT code", "cell": {"a": 4.844, "c": 7.703}, "sites": [["Te", "4a", 0.0299, 0.0299, 0], ["O", "8b", 0.1388, 0.2619, 0.1841]], "starting_structure": "a measured one from the Crystallography Open Database"}, "defect_in_r²SCAN": {"supercell_vectors_Å": [[-9.689, 0.0, 0.0], [0.0, -9.689, 0.0], [-4.844, -4.844, 7.703]], "the_16_nearest_atoms_from_the_guest_by_charge_Å": {"+5, not settled": [["O", -0.91, -0.61, -1.3], ["O", -0.94, 0.86, 1.13], ["O", 1.47, 0.83, -0.27], ["O", 0.65, -1.57, 0.44], ["O", 1.44, 0.41, 2.46], ["Te", 0.09, -2.74, -1.16], ["Te", -0.1, 2.72, -1.25], ["Te", 2.74, -0.17, 1.23], ["Te", -2.97, -0.25, 0.67], ["O", -3.25, 1.15, -0.53], ["O", 1.11, -2.08, -2.57], ["Te", -0.05, 2.13, 3.02], ["O", 0.6, 3.67, 0.23], ["O", -1.28, -3.42, 1.26], ["Te", -0.39, -2.75, 2.76], ["O", -0.89, 1.02, -3.72]], "+3, not settled": [["O", 1.47, 0.67, -0.77], ["O", 0.6, -1.69, -0.06], ["O", 0.88, 0.16, 1.63], ["O", -1.16, -0.95, -1.97], ["O", -1.87, 1.66, 1.39], ["Te", 2.7, -0.13, 0.99], ["Te", -0.13, 2.58, -1.59], ["Te", -2.98, -0.04, 0.62], ["Te", -0.01, -2.76, -1.58], ["O", 0.45, 3.43, -0.02], ["Te", -0.56, 2.31, 2.54], ["O", -3.29, 0.98, -0.94], ["O", -1.86, -1.29, 2.92], ["O", 1.21, -2.04, -2.83], ["Te", -0.41, -2.8, 2.46], ["O", 3.06, 1.71, 1.37]], "+1, not settled": [["O", -1.34, 0.66, -0.92], ["O", -0.11, 1.13, 1.44], ["O", 0.15, -1.71, -1.78], ["Te", -1.52, -1.82, 1.24], ["Te", 1.72, 1.87, -1.4], ["O", 2.14, -1.97, 0.05], ["O", 2.44, -0.06, 1.89], ["O", -2.86, -1.64, -0.21], ["O", -2.37, -0.46, 2.28], ["Te", 1.31, 1.6, 2.62], ["O", 3.26, 0.49, -0.87], ["Te", -0.9, -1.09, -3.22], ["O", -0.11, -1.92, 3.07], ["O", 0.68, 0.29, -3.55], ["O", 2.19, 2.9, 0.09], ["Te", -3.11, 1.73, -1.27]], "-1, not settled": [["O", 0.29, 0.07, -1.74], ["O", 0.22, -1.79, 0.2], ["Te", -2.6, -0.02, -0.04], ["O", -0.98, 1.09, 2.18], ["Te", 0.67, 2.14, 2.0], ["O", 2.44, 1.54, -0.89], ["O", -2.32, 1.24, -1.57], ["O", 2.06, -0.95, 2.15], ["O", 0.04, 3.1, 0.46], ["Te", 1.14, 1.97, -2.25], ["Te", 0.86, -2.8, 1.75], ["Te", 3.45, -0.11, -0.26], ["O", -0.31, -2.04, 3.0], ["O", -2.74, -0.95, 2.22], ["O", -2.17, -1.53, -2.68], ["Te", 1.14, -2.97, -2.08]]}}}, "notes": {"on all the methods": ["Charges from +5 to −3 were calculated, in a supercell of 48 atoms whose images lie 9.7 Å apart. There, at one mean-value k-point, away from Γ, VASP relaxed 41 defect structures with PBEsol, and then, with r²SCAN, the best at each charge that the defect held. A relaxation stops, often at its first step in the second functional, once it is predicted to gain under 4 meV more in the first or 8 meV in the second (16 after its first step), and that gain is counted. One that runs out of steps may have up to 50 meV left. The size correction (after Kumagai and Oba) uses a static permittivity of 19 to 24 by axis.", "Only its likeliest places were calculated, so a lower one may have been missed.", "A guest that takes a host atom's site, and leaves that atom between the others, can count as this defect too, but the search often misses such forms. The values aren't compared with those of the two as separate defects, which may cost less.", "Every value leaves out spin–orbit coupling, which in r²SCAN narrows the host's gap by 0.09 eV (3%).", "The host was relaxed with its symmetry kept. On a coarser k-mesh that both codes took, VASP's gap with the supercell's PAW files differs from our DFT code's in HSE06 by +0.014 eV (+0.3%), and in DD-RSH-CAM by −0.061 eV (−1.2%). The conduction-band bottom is set by our DFT code's gap, so depths below it from VASP's cells would change by as much against VASP's own.", "DD-RSH-CAM's share of exact exchange comes from the electronic permittivity in r²SCAN, and wasn't made self-consistent. Fitted to the screening in the random-phase approximation on r²SCAN's bands, its inverse range is 1.34 Å⁻¹.", "The search can miss a lower structure. In the quickest 59 settled defects of a random sample, twelve further random starting structures at each charge that they held lowered the least energy at some Fermi level by over 0.1 eV in 8, in r²SCAN's first supercell, and by up to 1.3 eV (26% of that gap). This record's search had no such random structures.", "To scale any error here, 0.1 eV is 2.4% of this crystal's gap in HSE06. The tests and other runs of ours that the methods' notes cite mostly used earlier builds of the programs."], "on r²SCAN": ["The band edges are HSE06's, by our DFT code, 4.2 eV apart, with the top placed by VASP. Aligned by the mean electrostatic potential, HSE06's valence-band top lies 0.56 eV below r²SCAN's, and its conduction-band bottom 0.20 eV above r²SCAN's, whose gap is 3.41 eV with the supercell's settings. Unless it is said below, a deep level stays put while those edges move, so its depth changes by that edge's shift.", "The defect's levels aren't settled, since at a charge of +5, +3 and −3 a rearrangement reached the far half of the cell. Started from the same rearrangement, the perfect supercell gains nothing that matters in PBEsol, so the rearrangement is the defect's own, and reaches too far for this cell.", "The study goes on without counting those runs of the defect, so none of the numbers below is settled. That leaves no calculated state at a charge of −3, though one there may be stable. It may lie far lower, so any formation energy below may be far too high, and any charge beyond those that were calculated is a guess. As the Fermi level rises through the gap, the defect's charge goes from +5 to +3, then +1, then −1. (+5/+3) lies 0.74 eV above the valence-band top and 3.43 eV below the conduction-band bottom. It takes more than one electron at once, but there the charge +4 lies 0.06 eV higher, so near that a negative U isn't shown. (+3/+1) lies 2.24 eV above the valence-band top and 1.93 eV below the conduction-band bottom. It takes more than one electron at once (negative U), and there the charge +2 lies 0.75 eV higher. (+1/−1) lies 2.80 eV above the valence-band top and 1.37 eV below the conduction-band bottom. It takes more than one electron at once (negative U), and there the charge 0 lies 0.51 eV higher.", "At a charge of −1, it has 2 O at 1.76 to 1.81 Å, and one Te atom has moved 1.3 Å away from it. At a charge of +1, it has 2 O at 1.75 to 1.83 Å, and one Te atom has moved 1.4 Å away from it. At a charge of +3, it has 3 O at 1.79 to 1.86 Å, and one Te atom has moved 0.8 Å away from it. At a charge of +5, it has 4 O at 1.70 to 1.75 Å, and 2 O atoms have moved 0.6 to 0.8 Å towards it.", "Where the energy is below zero, the defect would form until it had moved the Fermi level.", "At a charge of +5 the defect can capture an electron from the conduction-band bottom, which frees 3.37 eV. Its luminescence isn't settled, since its levels aren't, so these numbers are only for information. The atoms then move, by 15.9 amu^½ Å in mass-weighted distance, and give 2.47 eV to phonons, so the emission peaks at 0.89 eV. Of that relaxation, 0.29 eV is the correction for the cell's size, mostly for the ions' polarisation beyond it. The motion and its forces are only those within the cell. By the forces that set off that motion, the phonons' mean energy is 15 meV, and so the Huang–Rhys factor is 169. That makes the band 0.45 eV wide at half its height in the cold, and 0.85 eV at 300 K. The two states' parabolas cross 0.08 eV up, which is the classical barrier to capture without light. Any error in HSE06's gap passes into these energies. This capture is at the level (+5/+4), 0.80 eV above the valence-band top and 3.37 eV below the conduction-band bottom. That isn't among the levels above, since the state at a charge of +4 misses being stable by 0.06 eV where it comes nearest. In that state, with one unpaired electron and 72% of the atoms' spin on one As and two O, it has 3 O at 1.74 to 1.78 Å, and one Te atom has moved 1.1 Å away from it.", "At a charge of +5, +3, −1 and −3 at least one starting structure didn't settle, or moved atoms too far out for this cell, and is left out. At a charge of +5 the correction for the cell's size is 2.9 eV. It takes the charge as a point, and hasn't been tested here at so high a charge, so what rests on that state is less sure than usual.", "These further numbers aren't settled. States at a charge of +5, +3 and −3 aren't counted, since a rearrangement reached the far half of the cell. If they are counted, then by r²SCAN's own states, at +5, +4, +3, +2, +1, 0, −1, −2 and −3, (+5/+3) lies 0.78 eV above the valence-band top, (+3/+1) lies 1.84 eV below the conduction-band bottom and (−1/−3) lies 0.84 eV below the conduction-band bottom. The formation energy in mid-gap is then 2.46 eV, under the conditions of growth that favour the defect most.", "The chemical potentials rest on energies at 0 K in r²SCAN, by our DFT code, of the elements, the host and any competing phases, each relaxed within its symmetry and searched for lower magnetic states in small cells. Those phases were picked from lists of known and predicted crystals by earlier calculations and learned potentials' estimates, so one may have been missed. Unmeasured cells that seem to be only the host with a little of the guest weren't counted.", "Only the nearest neighbours are listed, so longer bonds may be left out."], "on HSE06": ["The defect's levels aren't settled, since at a charge of +5, +3 and −3 a rearrangement reached the far half of the cell. Started from the same rearrangement, the perfect supercell gains nothing that matters in PBEsol, so the rearrangement is the defect's own, and reaches too far for this cell. The study goes on without counting those runs of the defect, so none of the numbers below is settled. That leaves no calculated state at a charge of −3, though one there may be stable. It may lie far lower, so any formation energy below may be far too high, and any charge beyond those that were calculated is a guess.", "Our DFT code then relaxed the perfect cell and twelve of the defect's structures in HSE06, on the same lattice. The perfect cell's atoms moved by up to 0.02 Å, which gained 0.09 eV, and the defect's structures were given the same moves beforehand. The valence-band top and the gap of 4.20 eV are HSE06's by our DFT code for the crystal's own cell, whose atoms were relaxed likewise, but on a k-mesh and with its symmetry kept. That widened the gap by 0.03 eV.", "At each structure's end our DFT code searched for a lower electronic state, with the net spin free. The atoms were held in that search, so it can miss a state that is lower only once they have moved. For the states that count it found none more than 0.03 eV lower.", "At a charge of +4 the defect was also relaxed from the structure and spin that it has in DD-RSH-CAM, which gave no clearly lower state that it holds tightly.", "As the Fermi level rises through the gap, the defect's charge goes from +5 to +3, then +1, then −1, then −2. (+5/+3) lies 0.81 eV above the valence-band top and 3.38 eV below the conduction-band bottom. It takes more than one electron at once (negative U), and there the charge +4 lies 0.29 eV higher. (+3/+1) lies 2.19 eV above the valence-band top and 2.00 eV below the conduction-band bottom. It takes more than one electron at once (negative U), and there the charge +2 lies 0.87 eV higher. (+1/−1) lies 2.73 eV above the valence-band top and 1.47 eV below the conduction-band bottom.", "Counting from the valence-band top, the study from r²SCAN's energies, in HSE06's gap of 4.17 eV on r²SCAN's structure, has (+5/+3) at 0.74 eV; (+3/+1) at 2.24 eV; (+1/−1) at 2.80 eV.", "At a charge of −2, with one unpaired electron, it has 2 O at 1.74 to 1.79 Å, and one Te atom has moved 1.3 Å away from it. At a charge of −1, it has 2 O at 1.73 to 1.79 Å, and one Te atom has moved 1.3 Å away from it. At a charge of +1, it has 2 O at 1.74 to 1.82 Å, and one Te atom has moved 1.4 Å away from it. At a charge of +3, it has 3 O at 1.77 to 1.84 Å, and one Te atom has moved 0.8 Å away from it. At a charge of +5, it has 4 O at 1.68 to 1.73 Å, and 2 O atoms have moved 0.6 to 0.8 Å towards it.", "The defect's own relaxation in HSE06 gained 0.06 eV at +5, 0.05 eV at +4, 0.03 eV at +3, 0.03 eV at +2, 0.03 eV at +1, 0.05 eV at 0, 0.04 eV at −1 and 0.04 eV at −2. At a charge of −2 a carrier has a wide orbital, which in so small a cell gains up to 0.18 eV too much by exchange with itself, so it may be bound that much less.", "At a charge of +5 the defect can capture an electron from the conduction-band bottom, which frees 3.09 eV. Its luminescence isn't settled, since its levels aren't, so these numbers are only for information. The atoms then move, by 16.3 amu^½ Å in mass-weighted distance, and give 2.34 eV to phonons, so the emission peaks at 0.75 eV. Of that relaxation, 0.23 eV is the correction for the cell's size, mostly for the ions' polarisation beyond it. The motion and its forces are only those within the cell. By the forces that set off that motion, the phonons' mean energy is 15 meV, and so the Huang–Rhys factor is 155. That makes the band 0.44 eV wide at half its height in the cold, and 0.83 eV at 300 K. The two states' parabolas cross 0.06 eV up, which is the classical barrier to capture without light. Any error in HSE06's gap passes into these energies. This capture is at the level (+5/+4), 1.10 eV above the valence-band top and 3.09 eV below the conduction-band bottom. That isn't among the levels above, since the state at a charge of +4 misses being stable by 0.29 eV where it comes nearest. In that state, with one unpaired electron and 72% of the atoms' spin on one As and two O, it has 3 O at 1.71 to 1.76 Å, and one Te atom has moved 1.1 Å away from it.", "At a charge of +5, +3, −1 and −3 at least one starting structure didn't settle, or moved atoms too far out for this cell, and is left out. That near the conduction-band bottom, and at so high a charge, (−1/−2) may not lie in the gap at all, given the error of the correction for the cell's size. At a charge of +5 the correction for the cell's size is 1.3 eV. It takes the charge as a point, and hasn't been tested here at so high a charge, so what rests on that state is less sure than usual.", "These further numbers aren't settled. States at a charge of +5, +3 and −3 aren't counted, since a rearrangement reached the far half of the cell before the hybrid's own relaxation. If they are counted, then by HSE06's own states, at +5, +4, +3, +2, +1, 0, −1, −2 and −3, (+5/+3) lies 0.76 eV above the valence-band top, (+3/+1) lies 1.92 eV below the conduction-band bottom and (−1/−3) lies 0.85 eV below the conduction-band bottom.", "Only the nearest neighbours are listed, so longer bonds may be left out."], "on DD-RSH-CAM": ["The defect's levels aren't settled, since at a charge of +5, +3 and −3 a rearrangement reached the far half of the cell. Started from the same rearrangement, the perfect supercell gains nothing that matters in PBEsol, so the rearrangement is the defect's own, and reaches too far for this cell. The study goes on without counting those runs of the defect, so none of the numbers below is settled. That leaves no calculated state at a charge of −3, though one there may be stable. It may lie far lower, so any formation energy below may be far too high, and any charge beyond those that were calculated is a guess.", "Our DFT code then relaxed the perfect cell and eleven of the defect's structures in DD-RSH-CAM, on the same lattice. The perfect cell's atoms moved by up to 0.05 Å, which gained 0.74 eV, and the defect's structures were given the same moves beforehand. The valence-band top and the gap of 4.97 eV are DD-RSH-CAM's by our DFT code for the crystal's own cell, whose atoms were relaxed likewise, but on a k-mesh and with its symmetry kept. That widened the gap by 0.08 eV. DD-RSH-CAM's share of exact exchange falls from 100% at short range to 20% at long range, which is the inverse of the crystal's electronic permittivity, and is half way between at 0.4 Å.", "At each structure's end our DFT code searched for a lower electronic state, with the net spin free. The atoms were held in that search, so it can miss a state that is lower only once they have moved. For the states that count it found none more than 0.03 eV lower.", "Its levels in DD-RSH-CAM aren't settled, since not every run finished soundly.", "Counting from the valence-band top, the study from r²SCAN's energies, in HSE06's gap of 4.2 eV, has (+5/+3) at 0.74 eV; (+3/+1) at 2.24 eV; (+1/−1) at 2.80 eV. That puts (+5/+3) 3.43 eV, (+3/+1) 1.93 eV and (+1/−1) 1.37 eV below HSE06's conduction-band bottom.", "These further numbers aren't settled. States at a charge of +5, +3 and −3 aren't counted, since a rearrangement reached the far half of the cell before the hybrid's own relaxation. States at a charge of +5, −1 and −2 aren't counted, since in the hybrid even the atoms far from the defect moved a long way. If they are counted, then by DD-RSH-CAM's own states, at +5, +4, +3, +2, +1, 0, −1, −2 and −3, (+5/+3) lies 1.20 eV above the valence-band top, (+3/+1) lies 2.21 eV below the conduction-band bottom, (+1/−1) lies 1.81 eV below the conduction-band bottom, (−1/−3) lies 1.24 eV below the conduction-band bottom, the uncounted state at a charge of +5 misses being stable by 0.05 eV and the uncounted state at a charge of −2 misses being stable by 0.84 eV. The energy of so spread an electron depends on the cell. At its one k-point, the perfect crystal's lowest empty level lies 0.31 eV above the conduction-band bottom, and the electron gains up to 0.40 eV by exchange with itself."]}, "run_times": ["HSE06 single point, with a search for lower states, in our DFT code, 2 runs (48 to 49 atoms): 151 to 909 s each on 8 vCPUs (AMD EPYC, Intel Xeon).", "HSE06 relaxation, with a search for lower states, in our DFT code, 13 runs (48 to 49 atoms): 140 to 1,153 s each on 8 vCPUs (AMD EPYC, Intel Xeon).", "HSE06 band edges of the host in our DFT code (12 atoms): 13 s on 16 vCPUs (AMD EPYC).", "HSE06 relaxation of the host's own cell in our DFT code (12 atoms): 64 s on 8 vCPUs (Intel Xeon).", "HSE06 band edges of the host in our DFT code (12 atoms): 73 s on 8 vCPUs (Intel Xeon).", "DD-RSH-CAM single point, with a search for lower states, in our DFT code (48 atoms): 201 s on 8 vCPUs (AMD EPYC).", "DD-RSH-CAM relaxation, with a search for lower states, in our DFT code, 12 runs (48 to 49 atoms): 189 to 1,738 s each on 8 vCPUs (AMD EPYC, Intel Xeon).", "DD-RSH-CAM band edges of the host in our DFT code (12 atoms): 32 s on 16 vCPUs (AMD EPYC).", "DD-RSH-CAM relaxation of the host's own cell in our DFT code (12 atoms): 380 s on 8 vCPUs (Intel Xeon).", "DD-RSH-CAM band edges of the host in our DFT code (12 atoms): 66 s on 8 vCPUs (AMD EPYC)."]}